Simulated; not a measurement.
{"formula": "Cs2GaSb2", "space_group": "Pnma", "property": "Bader charges", "method": {"name": "r²SCAN+rVV10, with Bader's analysis of the density", "program": "our DFT code", "known_error": "In our tests on over 100 crystals, our DFT code's and VASP's mean charges of an element differed by 0.01 e in the median, and by about 0.3 e at most, in perchlorates, where our DFT code's match a calculation with all the electrons."}, "notes": ["Sites are numbered by element in the order of the structure's list, and are given only where an element's atoms differ by 0.05 e or more.", "A Bader charge is not an oxidation state: in a salt it's usually smaller, and in an alloy it also counts how the atoms share the space.", "Our own script averages the atoms' charges, and gives any maximum of the density on a bond between two like atoms of a non-metal or metalloid to those atoms.", "The values leave out spin–orbit coupling.", "The remaining notes are on the crystal's structure and ground state.", "Without spin–orbit coupling, a narrow gap in r²SCAN+rVV10 of a compound of Sb, Te, Hg or Tl can be too wide as well as too narrow."], "structure": {"cell": {"a": 18.035, "b": 11.115, "c": 8.343}, "sites": [["Cs", "8d", 0.1304, 0.0323, 0.1223], ["Cs", "8d", 0.138, 0.056, 0.6301], ["Ga", "4c", 0.4206, 0.25, 0.3607], ["Ga", "4c", 0.4219, 0.25, 0.8914], ["Sb", "4c", 0.0122, 0.25, 0.3723], ["Sb", "4c", 0.2804, 0.25, 0.3], ["Sb", "4c", 0.2815, 0.25, 0.952], ["Sb", "4c", 0.4961, 0.25, 0.6248]], "relaxed_in": "r²SCAN+rVV10", "starting_structure": "a measured one from the Crystallography Open Database"}, "values": {"mean_charges_e": {"Cs": 0.73, "Ga": 0.12, "Sb": -0.79}, "charges_of_unlike_sites_e": {"Sb1": -0.82, "Sb2": -0.73, "Sb3": -0.75, "Sb4": -0.84}, "mean_basin_volumes_Å3": {"Cs": 41.2, "Ga": 25.8, "Sb": 50.5}}, "ground_state": {"method": "r²SCAN+rVV10", "program": "our DFT code", "energy_above_hull_meV_per_atom": 0, "magnetic_order": "none"}, "run_times": {"this_property": ["Our DFT code, r²SCAN+rVV10 single point with Bader charges (40 atoms, 24 k-points): 79 s on 16 vCPUs (Intel Xeon)."]}}